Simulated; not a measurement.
{"series": "Exchange of hydroxide, oxide or water for L, with a charge of 0, to give Hf(IV) with 1 × L, at a net charge of −2", "what_changes": "the ligand L", "about": "These values are gathered from the members' own records, and the series may have further members that aren't given here. A pair of members is compared in the methods that have both. The methods disagree on it if two put it in opposite orders, each by more than any stated margin, and it's otherwise too close to tell if one is within that margin. Signs are counted likewise. A percentage is null where the mean size is within the margin. Agreement between methods doesn't show that they're right.", "quantities": [{"quantity": "log₁₀ K of exchange, with 12 outer waters", "methods_and_checks": ["Single points in def2-TZVPD and SMD water, with any CCSD(T) in a local approximation (DLPNO) and near its basis limit, on B3LYP-D4's structures and vibrations of the lowest forms that a learned potential proposed, at 25 °C. Any CCSD(T) has ωB97M-V's outer waters. All methods share their arrangements, which scatter by about 6 kJ/mol a solute, so small differences between members may be chance. We found too few measured constants of this sort to check it. As a rough guide, this is the check of our binding constants. Against 553 binding constants that were measured, or follow from measured constants, ωB97M-V's values with 12 outer waters were 2.5 powers of ten off on average (50% of their mean size), with a mean error of +1.8."], "members": [{"member": "8-hydroxyquinolinate, as C₉H₇NO", "note": "[Hf(OH)₆]²⁻ + C₉H₇NO ⇌ [Hf(C₉H₆NO)(OH)₅]²⁻ + H₂O. Its record lists a doubt.", "ωB97M-V": 8.2, "PBE0-D3(BJ)": 6.6, "r²SCAN-D4": 8.2}, {"member": "L-lactate, as C₃H₆O₃", "note": "[Hf(OH)₆]²⁻ + C₃H₆O₃ ⇌ [Hf(C₃H₄O₃)(OH)₄]²⁻ + 2 H₂O. Its record lists a doubt.", "ωB97M-V": 10.9, "PBE0-D3(BJ)": 11.7, "r²SCAN-D4": 10.0, "CCSD(T)": 11.5}, {"member": "L-malate, as C₄H₆O₅", "note": "[Hf(OH)₆]²⁻ + C₄H₆O₅ ⇌ [Hf(C₄H₃O₅)(OH)₃]²⁻ + 3 H₂O. Its record lists a doubt.", "ωB97M-V": 13.8, "PBE0-D3(BJ)": 15.4, "r²SCAN-D4": 12.2, "CCSD(T)": 14.8}, {"member": "L-tartrate, as C₄H₆O₆", "note": "[Hf(OH)₆]²⁻ + C₄H₆O₆ ⇌ [Hf(C₄H₃O₆)(OH)₃(H₂O)]²⁻ + 2 H₂O. Its record lists a doubt.", "ωB97M-V": 16.6, "PBE0-D3(BJ)": 18.1, "r²SCAN-D4": 15.5, "CCSD(T)": 17.3}, {"member": "acetate, as C₂H₄O₂", "note": "[Hf(OH)₆]²⁻ + C₂H₄O₂ ⇌ [Hf(C₂H₃O₂)(OH)₅]²⁻ + H₂O. Its record lists a doubt.", "ωB97M-V": 7.0, "PBE0-D3(BJ)": 5.1, "r²SCAN-D4": 6.3, "CCSD(T)": 6.9}, {"member": "acetohydroxamate, as C₂H₅NO₂", "note": "[Hf(OH)₆]²⁻ + C₂H₅NO₂ ⇌ [Hf(C₂H₃NO₂)(OH)₄]²⁻ + 2 H₂O. Its record lists a doubt.", "ωB97M-V": 5.1, "PBE0-D3(BJ)": 5.8, "r²SCAN-D4": 5.6, "CCSD(T)": 8.0}, {"member": "catecholate, as C₆H₆O₂", "note": "[Hf(OH)₆]²⁻ + C₆H₆O₂ ⇌ [Hf(C₆H₄O₂)(OH)₄]²⁻ + 2 H₂O. Its record lists a doubt.", "ωB97M-V": 9.1, "PBE0-D3(BJ)": 10.4, "r²SCAN-D4": 9.7, "CCSD(T)": 10.5}, {"member": "citrate, as C₆H₈O₇", "note": "[Hf(OH)₆]²⁻ + C₆H₈O₇ ⇌ [Hf(C₆H₅O₇)(OH)₃]²⁻ + 3 H₂O. Its record lists a doubt.", "ωB97M-V": 19.0, "PBE0-D3(BJ)": 21.3, "r²SCAN-D4": 18.0}, {"member": "ethylene glycol, as C₂H₆O₂", "note": "[Hf(OH)₆]²⁻ + C₂H₆O₂ ⇌ [Hf(C₂H₅O₂)(OH)₅]²⁻ + H₂O. Its record lists a doubt.", "ωB97M-V": 1.3, "PBE0-D3(BJ)": 1.6, "r²SCAN-D4": 1.7, "CCSD(T)": 1.2}, {"member": "fluoride, as HF", "note": "[Hf(OH)₆]²⁻ + HF ⇌ [HfF(OH)₅]²⁻ + H₂O. Its record lists a doubt.", "ωB97M-V": 10.1, "PBE0-D3(BJ)": 8.9, "r²SCAN-D4": 8.6, "CCSD(T)": 9.9}, {"member": "glycinate, as C₂H₅NO₂", "note": "[Hf(OH)₆]²⁻ + C₂H₅NO₂ ⇌ [Hf(C₂H₄NO₂)(OH)₅]²⁻ + H₂O. Its record lists a doubt.", "ωB97M-V": 4.2, "PBE0-D3(BJ)": 3.3, "r²SCAN-D4": 2.8, "CCSD(T)": 3.8}, {"member": "glycolate, as C₂H₄O₃", "note": "[Hf(OH)₆]²⁻ + C₂H₄O₃ ⇌ [Hf(C₂H₂O₃)(OH)₄]²⁻ + 2 H₂O. Its record lists a doubt.", "ωB97M-V": 11.1, "PBE0-D3(BJ)": 11.6, "r²SCAN-D4": 10.3, "CCSD(T)": 11.6}, {"member": "malonate, as C₃H₄O₄", "note": "[Hf(OH)₆]²⁻ + C₃H₄O₄ ⇌ [Hf(C₃H₂O₄)(OH)₄]²⁻ + 2 H₂O. Its record lists a doubt.", "ωB97M-V": 15.4, "PBE0-D3(BJ)": 15.9, "r²SCAN-D4": 14.5, "CCSD(T)": 15.6}, {"member": "maltolate, as C₆H₆O₃", "note": "[Hf(OH)₆]²⁻ + C₆H₆O₃ ⇌ [Hf(C₆H₅O₃)(OH)₅]²⁻ + H₂O. Its record lists a doubt.", "ωB97M-V": 4.8, "PBE0-D3(BJ)": 5.5, "r²SCAN-D4": 5.5}, {"member": "oxalate, as C₂H₂O₄", "note": "[Hf(OH)₆]²⁻ + C₂H₂O₄ ⇌ [Hf(C₂O₄)(OH)₄]²⁻ + 2 H₂O. Its record lists a doubt.", "ωB97M-V": 15.8, "PBE0-D3(BJ)": 16.2, "r²SCAN-D4": 14.1, "CCSD(T)": 16.2}, {"member": "peroxide, as H₂O₂", "note": "[Hf(OH)₆]²⁻ + H₂O₂ ⇌ [Hf(O₂)(OH)₄(H₂O)]²⁻ + H₂O. Its record lists a doubt.", "ωB97M-V": 4.5, "PBE0-D3(BJ)": 5.0, "r²SCAN-D4": 6.1, "CCSD(T)": 6.8}, {"member": "phenolate, as C₆H₆O", "note": "[Hf(OH)₆]²⁻ + C₆H₆O ⇌ [Hf(C₆H₅O)(OH)₅]²⁻ + H₂O. Its record lists a doubt.", "ωB97M-V": 5.3, "PBE0-D3(BJ)": 5.1, "r²SCAN-D4": 5.1, "CCSD(T)": 5.6}, {"member": "phosphate, as H₃PO₄", "note": "[Hf(OH)₆]²⁻ + H₃PO₄ ⇌ [Hf(HPO₄)(OH)₄(H₂O)]²⁻ + H₂O. Its record lists a doubt.", "ωB97M-V": 14.1, "PBE0-D3(BJ)": 12.8, "r²SCAN-D4": 11.3, "CCSD(T)": 14.4}, {"member": "picolinate, as C₆H₅NO₂", "note": "[Hf(OH)₆]²⁻ + C₆H₅NO₂ ⇌ [Hf(C₆H₄NO₂)(OH)₅]²⁻ + H₂O. Its record lists a doubt.", "ωB97M-V": 5.6, "PBE0-D3(BJ)": 4.7, "r²SCAN-D4": 4.5, "CCSD(T)": 6.0}, {"member": "salicylate, as C₇H₆O₃", "note": "[Hf(OH)₆]²⁻ + C₇H₆O₃ ⇌ [Hf(C₇H₄O₃)(OH)₄]²⁻ + 2 H₂O. Its record lists a doubt.", "ωB97M-V": 13.1, "PBE0-D3(BJ)": 13.6, "r²SCAN-D4": 12.6, "CCSD(T)": 14.3}, {"member": "silicate, as H₄SiO₄", "note": "[Hf(OH)₆]²⁻ + H₄SiO₄ ⇌ [Hf(H₃SiO₄)(OH)₅]²⁻ + H₂O. Its record lists a doubt.", "ωB97M-V": 5.2, "PBE0-D3(BJ)": 5.4, "r²SCAN-D4": 4.3, "CCSD(T)": 5.2}], "agreement": {"margin": 0.5, "all methods": {"on_each_member's_sign": {"agree": 21, "disagree": 0}, "on_each_pair's_order": {"agree": 179, "disagree": 8, "too_close_to_tell": 23}}, "PBE0-D3(BJ) against ωB97M-V": {"on_each_member's_sign": {"agree": 21, "disagree": 0}, "on_each_pair's_order": {"agree": 183, "disagree": 4, "too_close_to_tell": 23}, "mean_difference": 0.181, "mean_absolute_difference_as_percent_of_the_mean_size": 9.9, "mean_absolute_difference_in_changes_between_members_as_percent_of_their_mean_size": 22.0}, "r²SCAN-D4 against ωB97M-V": {"on_each_member's_sign": {"agree": 21, "disagree": 0}, "on_each_pair's_order": {"agree": 185, "disagree": 6, "too_close_to_tell": 19}, "mean_difference": -0.633, "mean_absolute_difference_as_percent_of_the_mean_size": 10.4, "mean_absolute_difference_in_changes_between_members_as_percent_of_their_mean_size": 19.6}, "CCSD(T) against ωB97M-V": {"on_each_member's_sign": {"agree": 18, "disagree": 0}, "on_each_pair's_order": {"agree": 135, "disagree": 5, "too_close_to_tell": 13}, "mean_difference": 0.633, "mean_absolute_difference_as_percent_of_the_mean_size": 7.7, "mean_absolute_difference_in_changes_between_members_as_percent_of_their_mean_size": 16.8}}}, {"quantity": "log₁₀ K of exchange, with no outer waters", "methods_and_checks": ["Single points in def2-TZVPD and SMD water, with any CCSD(T) in a local approximation (DLPNO) and near its basis limit, on B3LYP-D4's structures and vibrations of the lowest forms that a learned potential proposed, at 25 °C. Each species' form was chosen by ωB97M-V, allowing for outer waters, and so needn't be its lowest without them, or in another method. We found too few measured constants of this sort to check it. As a rough guide, this is the check of our binding constants. Against 553 binding constants that were measured, or follow from measured constants, ωB97M-V's values with no outer waters were 9.3 powers of ten off on average (185% of their mean size), with a mean error of +9.3."], "members": [{"member": "8-hydroxyquinolinate, as C₉H₇NO", "note": "[Hf(OH)₆]²⁻ + C₉H₇NO ⇌ [Hf(C₉H₆NO)(OH)₅]²⁻ + H₂O. Its record lists a doubt.", "ωB97M-V": 1.7, "PBE0-D3(BJ)": 1.5, "r²SCAN-D4": 2.7, "LC-ωPBE-D3(BJ)": 1.2}, {"member": "L-lactate, as C₃H₆O₃", "note": "[Hf(OH)₆]²⁻ + C₃H₆O₃ ⇌ [Hf(C₃H₄O₃)(OH)₄]²⁻ + 2 H₂O. Its record lists a doubt.", "ωB97M-V": 14.3, "PBE0-D3(BJ)": 14.9, "r²SCAN-D4": 14.5, "LC-ωPBE-D3(BJ)": 14.9, "CCSD(T)": 14.9}, {"member": "L-malate, as C₄H₆O₅", "note": "[Hf(OH)₆]²⁻ + C₄H₆O₅ ⇌ [Hf(C₄H₃O₅)(OH)₃]²⁻ + 3 H₂O. Its record lists a doubt.", "ωB97M-V": 24.3, "PBE0-D3(BJ)": 25.9, "r²SCAN-D4": 24.5, "LC-ωPBE-D3(BJ)": 25.8, "CCSD(T)": 25.3}, {"member": "L-tartrate, as C₄H₆O₆", "note": "[Hf(OH)₆]²⁻ + C₄H₆O₆ ⇌ [Hf(C₄H₃O₆)(OH)₃(H₂O)]²⁻ + 2 H₂O. Its record lists a doubt.", "ωB97M-V": 22.8, "PBE0-D3(BJ)": 24.4, "r²SCAN-D4": 23.8, "LC-ωPBE-D3(BJ)": 23.6, "CCSD(T)": 23.4}, {"member": "acetate, as C₂H₄O₂", "note": "[Hf(OH)₆]²⁻ + C₂H₄O₂ ⇌ [Hf(C₂H₃O₂)(OH)₅]²⁻ + H₂O. Its record lists a doubt.", "ωB97M-V": 5.9, "PBE0-D3(BJ)": 5.4, "r²SCAN-D4": 6.4, "LC-ωPBE-D3(BJ)": 5.4, "CCSD(T)": 5.9}, {"member": "acetohydroxamate, as C₂H₅NO₂", "note": "[Hf(OH)₆]²⁻ + C₂H₅NO₂ ⇌ [Hf(C₂H₃NO₂)(OH)₄]²⁻ + 2 H₂O. Its record lists a doubt.", "ωB97M-V": 6.6, "PBE0-D3(BJ)": 6.3, "r²SCAN-D4": 6.3, "LC-ωPBE-D3(BJ)": 5.6, "CCSD(T)": 9.4}, {"member": "catecholate, as C₆H₆O₂", "note": "[Hf(OH)₆]²⁻ + C₆H₆O₂ ⇌ [Hf(C₆H₄O₂)(OH)₄]²⁻ + 2 H₂O. Its record lists a doubt.", "ωB97M-V": 11.4, "PBE0-D3(BJ)": 12.5, "r²SCAN-D4": 12.3, "LC-ωPBE-D3(BJ)": 11.8, "CCSD(T)": 12.8}, {"member": "citrate, as C₆H₈O₇", "note": "[Hf(OH)₆]²⁻ + C₆H₈O₇ ⇌ [Hf(C₆H₅O₇)(OH)₃]²⁻ + 3 H₂O. Its record lists a doubt.", "ωB97M-V": 28.9, "PBE0-D3(BJ)": 31.7, "r²SCAN-D4": 30.2, "LC-ωPBE-D3(BJ)": 31.4}, {"member": "ethylene glycol, as C₂H₆O₂", "note": "[Hf(OH)₆]²⁻ + C₂H₆O₂ ⇌ [Hf(C₂H₅O₂)(OH)₅]²⁻ + H₂O. Its record lists a doubt.", "ωB97M-V": 0.8, "PBE0-D3(BJ)": 1.4, "r²SCAN-D4": 1.6, "LC-ωPBE-D3(BJ)": 0.8, "CCSD(T)": 0.7}, {"member": "fluoride, as HF", "note": "[Hf(OH)₆]²⁻ + HF ⇌ [HfF(OH)₅]²⁻ + H₂O. Its record lists a doubt.", "ωB97M-V": 13.9, "PBE0-D3(BJ)": 13.9, "r²SCAN-D4": 14.2, "LC-ωPBE-D3(BJ)": 14.5, "CCSD(T)": 13.7}, {"member": "glycinate, as C₂H₅NO₂", "note": "[Hf(OH)₆]²⁻ + C₂H₅NO₂ ⇌ [Hf(C₂H₄NO₂)(OH)₅]²⁻ + H₂O. Its record lists a doubt.", "ωB97M-V": 4.7, "PBE0-D3(BJ)": 4.0, "r²SCAN-D4": 4.1, "LC-ωPBE-D3(BJ)": 4.1, "CCSD(T)": 4.3}, {"member": "glycolate, as C₂H₄O₃", "note": "[Hf(OH)₆]²⁻ + C₂H₄O₃ ⇌ [Hf(C₂H₂O₃)(OH)₄]²⁻ + 2 H₂O. Its record lists a doubt.", "ωB97M-V": 14.4, "PBE0-D3(BJ)": 15.1, "r²SCAN-D4": 14.7, "LC-ωPBE-D3(BJ)": 15.0, "CCSD(T)": 14.9}, {"member": "malonate, as C₃H₄O₄", "note": "[Hf(OH)₆]²⁻ + C₃H₄O₄ ⇌ [Hf(C₃H₂O₄)(OH)₄]²⁻ + 2 H₂O. Its record lists a doubt.", "ωB97M-V": 21.0, "PBE0-D3(BJ)": 22.3, "r²SCAN-D4": 21.6, "LC-ωPBE-D3(BJ)": 22.0, "CCSD(T)": 21.2}, {"member": "maltolate, as C₆H₆O₃", "note": "[Hf(OH)₆]²⁻ + C₆H₆O₃ ⇌ [Hf(C₆H₅O₃)(OH)₅]²⁻ + H₂O. Its record lists a doubt.", "ωB97M-V": 4.0, "PBE0-D3(BJ)": 4.3, "r²SCAN-D4": 4.7, "LC-ωPBE-D3(BJ)": 3.8}, {"member": "oxalate, as C₂H₂O₄", "note": "[Hf(OH)₆]²⁻ + C₂H₂O₄ ⇌ [Hf(C₂O₄)(OH)₄]²⁻ + 2 H₂O. Its record lists a doubt.", "ωB97M-V": 26.4, "PBE0-D3(BJ)": 27.5, "r²SCAN-D4": 26.6, "LC-ωPBE-D3(BJ)": 27.4, "CCSD(T)": 26.8}, {"member": "peroxide, as H₂O₂", "note": "[Hf(OH)₆]²⁻ + H₂O₂ ⇌ [Hf(O₂)(OH)₄(H₂O)]²⁻ + H₂O. Its record lists a doubt.", "ωB97M-V": 2.8, "PBE0-D3(BJ)": 3.0, "r²SCAN-D4": 4.7, "LC-ωPBE-D3(BJ)": 2.0, "CCSD(T)": 5.1}, {"member": "phenolate, as C₆H₆O", "note": "[Hf(OH)₆]²⁻ + C₆H₆O ⇌ [Hf(C₆H₅O)(OH)₅]²⁻ + H₂O. Its record lists a doubt.", "ωB97M-V": 2.7, "PBE0-D3(BJ)": 3.1, "r²SCAN-D4": 3.2, "LC-ωPBE-D3(BJ)": 2.8, "CCSD(T)": 2.9}, {"member": "phosphate, as H₃PO₄", "note": "[Hf(OH)₆]²⁻ + H₃PO₄ ⇌ [Hf(HPO₄)(OH)₄(H₂O)]²⁻ + H₂O. Its record lists a doubt.", "ωB97M-V": 21.7, "PBE0-D3(BJ)": 23.4, "r²SCAN-D4": 23.0, "LC-ωPBE-D3(BJ)": 22.8, "CCSD(T)": 22.1}, {"member": "picolinate, as C₆H₅NO₂", "note": "[Hf(OH)₆]²⁻ + C₆H₅NO₂ ⇌ [Hf(C₆H₄NO₂)(OH)₅]²⁻ + H₂O. Its record lists a doubt.", "ωB97M-V": 6.4, "PBE0-D3(BJ)": 5.6, "r²SCAN-D4": 6.0, "LC-ωPBE-D3(BJ)": 5.5, "CCSD(T)": 6.8}, {"member": "salicylate, as C₇H₆O₃", "note": "[Hf(OH)₆]²⁻ + C₇H₆O₃ ⇌ [Hf(C₇H₄O₃)(OH)₄]²⁻ + 2 H₂O. Its record lists a doubt.", "ωB97M-V": 15.3, "PBE0-D3(BJ)": 15.8, "r²SCAN-D4": 15.0, "LC-ωPBE-D3(BJ)": 16.1, "CCSD(T)": 16.4}, {"member": "silicate, as H₄SiO₄", "note": "[Hf(OH)₆]²⁻ + H₄SiO₄ ⇌ [Hf(H₃SiO₄)(OH)₅]²⁻ + H₂O. Its record lists a doubt.", "ωB97M-V": 8.5, "PBE0-D3(BJ)": 9.1, "r²SCAN-D4": 9.2, "LC-ωPBE-D3(BJ)": 8.7, "CCSD(T)": 8.6}], "agreement": {"margin": 0.5, "all methods": {"on_each_member's_sign": {"agree": 21, "disagree": 0}, "on_each_pair's_order": {"agree": 195, "disagree": 4, "too_close_to_tell": 11}}, "PBE0-D3(BJ) against ωB97M-V": {"on_each_member's_sign": {"agree": 21, "disagree": 0}, "on_each_pair's_order": {"agree": 202, "disagree": 0, "too_close_to_tell": 8}, "mean_difference": 0.6, "mean_absolute_difference_as_percent_of_the_mean_size": 6.8, "mean_absolute_difference_in_changes_between_members_as_percent_of_their_mean_size": 9.9}, "r²SCAN-D4 against ωB97M-V": {"on_each_member's_sign": {"agree": 21, "disagree": 0}, "on_each_pair's_order": {"agree": 197, "disagree": 2, "too_close_to_tell": 11}, "mean_difference": 0.514, "mean_absolute_difference_as_percent_of_the_mean_size": 5.4, "mean_absolute_difference_in_changes_between_members_as_percent_of_their_mean_size": 6.9}, "LC-ωPBE-D3(BJ) against ωB97M-V": {"on_each_member's_sign": {"agree": 21, "disagree": 0}, "on_each_pair's_order": {"agree": 201, "disagree": 0, "too_close_to_tell": 9}, "mean_difference": 0.319, "mean_absolute_difference_as_percent_of_the_mean_size": 6.1, "mean_absolute_difference_in_changes_between_members_as_percent_of_their_mean_size": 9.7}, "CCSD(T) against ωB97M-V": {"on_each_member's_sign": {"agree": 18, "disagree": 0}, "on_each_pair's_order": {"agree": 145, "disagree": 2, "too_close_to_tell": 6}, "mean_difference": 0.628, "mean_absolute_difference_as_percent_of_the_mean_size": 5.7, "mean_absolute_difference_in_changes_between_members_as_percent_of_their_mean_size": 9.3}}}, {"quantity": "the product's shortest bond from the centre to that ligand, in Å", "methods_and_checks": ["B3LYP-D4 in C-PCM water, with no outer waters. Each species' form was chosen by ωB97M-V, allowing for outer waters, and so needn't be its lowest without them, or in another method."], "members": [{"member": "8-hydroxyquinolinate, as C₉H₇NO", "note": "In [Hf(C₉H₆NO)(OH)₅]²⁻.", "B3LYP-D4": 2.248}, {"member": "L-lactate, as C₃H₆O₃", "note": "In [Hf(C₃H₄O₃)(OH)₄]²⁻.", "B3LYP-D4": 2.079}, {"member": "L-malate, as C₄H₆O₅", "note": "In [Hf(C₄H₃O₅)(OH)₃]²⁻.", "B3LYP-D4": 2.081}, {"member": "L-tartrate, as C₄H₆O₆", "note": "In [Hf(C₄H₃O₆)(OH)₃(H₂O)]²⁻.", "B3LYP-D4": 2.068}, {"member": "acetate, as C₂H₄O₂", "note": "In [Hf(C₂H₃O₂)(OH)₅]²⁻.", "B3LYP-D4": 2.414}, {"member": "acetohydroxamate, as C₂H₅NO₂", "note": "In [Hf(C₂H₃NO₂)(OH)₄]²⁻.", "B3LYP-D4": 2.122}, {"member": "catecholate, as C₆H₆O₂", "note": "In [Hf(C₆H₄O₂)(OH)₄]²⁻.", "B3LYP-D4": 2.165}, {"member": "citrate, as C₆H₈O₇", "note": "In [Hf(C₆H₅O₇)(OH)₃]²⁻.", "B3LYP-D4": 2.171}, {"member": "ethylene glycol, as C₂H₆O₂", "note": "In [Hf(C₂H₅O₂)(OH)₅]²⁻.", "B3LYP-D4": 2.048}, {"member": "fluoride, as HF", "note": "In [HfF(OH)₅]²⁻.", "B3LYP-D4": 2.065}, {"member": "glycinate, as C₂H₅NO₂", "note": "In [Hf(C₂H₄NO₂)(OH)₅]²⁻.", "B3LYP-D4": 2.342}, {"member": "glycolate, as C₂H₄O₃", "note": "In [Hf(C₂H₂O₃)(OH)₄]²⁻.", "B3LYP-D4": 2.085}, {"member": "malonate, as C₃H₄O₄", "note": "In [Hf(C₃H₂O₄)(OH)₄]²⁻.", "B3LYP-D4": 2.201}, {"member": "maltolate, as C₆H₆O₃", "note": "In [Hf(C₆H₅O₃)(OH)₅]²⁻.", "B3LYP-D4": 2.167}, {"member": "oxalate, as C₂H₂O₄", "note": "In [Hf(C₂O₄)(OH)₄]²⁻.", "B3LYP-D4": 2.234}, {"member": "peroxide, as H₂O₂", "note": "In [Hf(O₂)(OH)₄(H₂O)]²⁻.", "B3LYP-D4": 2.089}, {"member": "phenolate, as C₆H₆O", "note": "In [Hf(C₆H₅O)(OH)₅]²⁻.", "B3LYP-D4": 2.135}, {"member": "phosphate, as H₃PO₄", "note": "In [Hf(HPO₄)(OH)₄(H₂O)]²⁻.", "B3LYP-D4": 2.139}, {"member": "picolinate, as C₆H₅NO₂", "note": "In [Hf(C₆H₄NO₂)(OH)₅]²⁻.", "B3LYP-D4": 2.318}, {"member": "salicylate, as C₇H₆O₃", "note": "In [Hf(C₇H₄O₃)(OH)₄]²⁻.", "B3LYP-D4": 2.127}, {"member": "silicate, as H₄SiO₄", "note": "In [Hf(H₃SiO₄)(OH)₅]²⁻.", "B3LYP-D4": 2.126}]}]}